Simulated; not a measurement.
{"formula": "WMo2Te6", "space_group": "P3m1", "property": "infrared spectrum", "method": {"name": "r²SCAN+rVV10, from the harmonic vibrations at Γ and the Born charges, with the response to a field in r²SCAN", "program": "dft", "known_error": "In our tests of r²SCAN on 200 measured infrared and Raman lines of 41 crystals, half of the frequencies were within 1.6% and nine in ten within 7%, soft ones worst, but no intensity was compared with a measurement."}, "notes": ["By symmetry, the optical modes are 8A1 + 8E, seen in both Raman and infrared spectra.", "Only a few kinds of bond are examined in naming a mode's motion, so it may also stretch others.", "The lines are at their harmonic, transverse frequencies. Stability away from Γ wasn't calculated. Intensities are areas, averaged over directions and for a mole of the formula as it's written. A relative one has the largest as 100. Brackets give the direction of the field that is absorbed. Only the main shares of the kinetic energy are given.", "The values leave out spin–orbit coupling.", "The remaining notes are on the crystal's structure and ground state.", "Without spin–orbit coupling, a narrow gap in r²SCAN+rVV10 of a compound of Sb, Te, Hg or Tl can be too wide as well as too narrow.", "With spin–orbit coupling a gap in r²SCAN+rVV10 is usually too narrow, so it needn't be nearer the real one than the gap without."], "caution": "Some of these results are doubtful; see the notes after them.", "values": {"infrared_active_lines": 16, "strongest_line_cm-1": 238, "its_intensity_km_per_mol": 299, "total_intensity_km_per_mol": 700, "highest_polar_longitudinal_frequency_cm-1": 293, "lines": [{"frequency_cm-1": 6, "symmetry": "E (⊥ c)", "relative_intensity": 0, "raman_active": true, "kinetic_energy": "Te 66%, W 20%"}, {"frequency_cm-1": 20, "symmetry": "E (⊥ c)", "relative_intensity": 0, "raman_active": true, "kinetic_energy": "Te 71%, Mo 23%"}, {"frequency_cm-1": 26, "symmetry": "A1 (∥ c)", "relative_intensity": 0, "raman_active": true, "kinetic_energy": "Te 65%, W 23%"}, {"frequency_cm-1": 31, "symmetry": "A1 (∥ c)", "relative_intensity": 0, "raman_active": true, "kinetic_energy": "Te 71%, Mo 26%"}, {"frequency_cm-1": 119, "symmetry": "E (⊥ c)", "relative_intensity": 0, "raman_active": true, "kinetic_energy": "Te 100%"}, {"frequency_cm-1": 120, "symmetry": "E (⊥ c)", "relative_intensity": 0, "raman_active": true, "kinetic_energy": "Te 100%"}, {"frequency_cm-1": 123, "symmetry": "E (⊥ c)", "relative_intensity": 0, "raman_active": true, "kinetic_energy": "Te 100%"}, {"frequency_cm-1": 175, "symmetry": "A1 (∥ c)", "relative_intensity": 0, "raman_active": true, "kinetic_energy": "Te 100%"}, {"frequency_cm-1": 177, "symmetry": "A1 (∥ c)", "relative_intensity": 0, "raman_active": true, "kinetic_energy": "Te 100%"}, {"frequency_cm-1": 182, "symmetry": "A1 (∥ c)", "relative_intensity": 0, "raman_active": true, "kinetic_energy": "Te 100%", "motion": "stretches W–Te"}, {"frequency_cm-1": 200, "symmetry": "E (⊥ c)", "relative_intensity": 38, "raman_active": true, "kinetic_energy": "W 58%, Te 42%", "motion": "stretches W–Te"}, {"frequency_cm-1": 238, "symmetry": "E (⊥ c)", "relative_intensity": 82, "raman_active": true, "kinetic_energy": "Mo 73%, Te 27%", "motion": "stretches Mo–Te"}, {"frequency_cm-1": 238, "symmetry": "E (⊥ c)", "relative_intensity": 100, "raman_active": true, "kinetic_energy": "Mo 73%, Te 27%", "motion": "stretches Mo–Te"}, {"frequency_cm-1": 246, "symmetry": "A1 (∥ c)", "relative_intensity": 3, "raman_active": true, "kinetic_energy": "W 58%, Te 42%", "motion": "stretches W–Te"}, {"frequency_cm-1": 291, "symmetry": "A1 (∥ c)", "relative_intensity": 11, "raman_active": true, "kinetic_energy": "Mo 73%, Te 27%", "motion": "stretches Mo–Te"}, {"frequency_cm-1": 293, "symmetry": "A1 (∥ c)", "relative_intensity": 0, "raman_active": true, "kinetic_energy": "Mo 73%, Te 27%", "motion": "stretches Mo–Te"}]}, "structure": {"cell": {"a": 3.54, "c": 22.029}, "sites": [["W", "1a", 0, 0, 0], ["Mo", "1a", 0, 0, 0.3557], ["Mo", "1b", "1/3", "2/3", 0.6777], ["Te", "1a", 0, 0, 0.5962], ["Te", "1a", 0, 0, 0.7592], ["Te", "1b", "1/3", "2/3", 0.0816], ["Te", "1b", "1/3", "2/3", 0.2743], ["Te", "1b", "1/3", "2/3", 0.4372], ["Te", "1b", "1/3", "2/3", 0.9183]], "relaxed_in": "r²SCAN+rVV10", "starting_structure": "a calculated one from the Alexandria database"}, "ground_state": {"method": "r²SCAN+rVV10", "program": "dft", "energy_above_hull_meV_per_atom": 22, "magnetic_order": "none"}, "notes_on_the_results": {"notes": ["The second strongest line, at 238 cm⁻¹, is 82% as strong as the strongest, so a small error could make them change places.", "The Born charges, as means over directions and each element's atoms, are −2.00 for W, −2.44 for Mo and 1.15 for Te. A line's dipole needn't follow from the mean Born charges, since their principal values run from −2.51 to −0.98 for W, from −3.12 to −1.07 for Mo and from 0.46 to 1.56 for Te.", "The lowest vibration at Γ, at 6 cm⁻¹, is too near zero to tell whether the crystal would distort.", "In this method a strain lowers the structure's energy, so it is mechanically unstable, and these values are for it undistorted."]}, "run_times": {"this_property": ["r²SCAN+rVV10 finite-difference Γ-point phonons with their ground state (9 atoms, 144 k-points): 71 s on 16 vCPUs (AMD EPYC).", "r²SCAN DFPT permittivity and Born charges with their ground state (9 atoms, 144 k-points, further k-points of its own for the field's response): 34 s on 16 vCPUs (AMD EPYC).", "Together these used 28 vCPU-minutes."]}}